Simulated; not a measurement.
{"material": "amorphous SiO₂/largely crystalline HfO₂ with an oxide layer of 75% Ag and 25% Mo", "family": "dipole layers between amorphous silica and largely crystalline hafnia", "design": {"dopant": "Mo", "codopant": "Ag", "share": 75}, "added_cations_1e14_per_cm2": {"Ag": 5.44, "Mo": 1.81}, "method": "Learned potentials made this structure. NEP89 quenched the two films, and PET-MAD relaxed them, and then, with every mass set to 25 u, melted the middle of the stack at 5000 K, held it at 3200 K for 4.5 ps, cooled it to 1400 K in 9 ps and then to 100 K, and relaxed it. r²SCAN at 500 eV (PAW, Γ point, dipole correction) then relaxed it for up to 12 steps, towards 0.12 eV/Å. Atoms tagged 0 stayed where the potentials put them, and those tagged 2 moved as one body. The undoped stacks' and crystalline oxides' values were calculated beforehand in the DFT code, with the same PAW files. A threshold shift is the vacuum step of a blank, which is the same stack with a layer of HfO₂, less this stack's.", "check_against_measurements": "This method missed its check: for six elements, differences between mean shifts were 0.32 V off, where 0.25 was allowed and predicting no change gives 0.44. That supports a large change's direction, and not its size. The other quantities are unchecked. No measured shift was compared for Ag. No measured shift was compared for Mo.", "limits": "There is no silicon channel, gate metal or fixed charge, and the layer was put at the interface by hand. The potentials have no explicit long-range electrostatics. PET-MAD's energies favour large dipoles more than r²SCAN's do, so it probably exaggerates differences between layers. The slab's free faces can set its gap. The melt's height is fixed by an assumed volume for each oxide, which the added thickness mostly repeats.", "note": "This is one small glass. Its step scatters from glass to glass by 0.6 to 1.2 V, depending on the layer, so only the mean of many is a prediction. A state's shares are as the DFT code divides it among the atoms, and another division would give other shares.", "zero_of_the_shifts": "The blank only adds HfO₂ to HfO₂, which should shift nothing, yet its vacuum step lies 0.26 ± 0.05 V from that of the stack with no layer, for an unknown cause. So the zero of these shifts is unsure by about that much, and those from the blank were mostly more negative than the measured ones.", "threshold_shift_of_all_cells_V": {"mean": -0.892, "standard_error": 0.084, "cells": 124, "mean_from_the_stack_with_no_layer": -0.617}, "r2SCAN": {"vacuum_step_hafnia_less_silica_eV": -1.097, "slab_gap_eV": 0.964, "highest_filled_state_shares": {"Si": 0.03, "O": 0.53, "Hf": 0.0, "Ag": 0.44, "Mo": 0.0}, "lowest_empty_state_shares": {"Si": 0.01, "O": 0.35, "Hf": 0.02, "Ag": 0.04, "Mo": 0.58}, "threshold_shift_V": -0.986, "largest_force_left_eV_per_angstrom": 0.098, "dopants": {"Ag": {"effective_coordination_number": 2.95, "oxygen_bond_angstrom": 2.231, "share_of_its_oxygens_on_Si": 0.71, "share_of_its_oxygens_on_Hf": 0.18}, "Mo": {"effective_coordination_number": 3.82, "oxygen_bond_angstrom": 1.795, "share_of_its_oxygens_on_Si": 0.22, "share_of_its_oxygens_on_Hf": 0.56}}, "Si_O_Si_bridges": 43, "oxygens_on_one_Si": 10, "O_O_bonds": 0}, "structure_from_the_learned_potentials": {"cell_angstrom": [10.5, 10.5, 29.0], "elements": "Si Si Si O O Si O Si O O O O O Si O Si O Si O O O Si O O Si O O O O O Si Si Si O Si Si O Si O O O O Si O Si O O O O O Si Si O O O Si Si O O O Si O O Si O O O O O O O O Hf O O O Hf O O O O O O O O O O O Hf Hf O O O O Hf O Hf Hf Hf Hf Hf O O O O Hf O Hf O Hf Hf O O O O Hf O O Hf O Hf Hf Hf O O Hf Hf O Hf Hf O O O O Hf O O O O O O O O O Ag O O O Ag O O O O O Mo Ag Ag O Mo Ag Ag", "tags": "10000010011110101010001000001111110011000001101000111111111011110110100012221221221222211111122111212121121212221121112221122111221221211122122111111111111111111", "positions_angstrom": [[4.428, 6.131, 11.897], [4.351, 6.326, 8.781], [2.448, 8.462, 7.933], [2.838, 4.144, 6.092], [7.627, 9.33, 5.235], [5.653, 1.527, 7.682], [4.922, 0.918, 8.961], [7.677, 0.293, 5.929], [6.146, 0.677, 6.363], [0.874, 5.163, 12.268], [8.159, 8.986, 14.194], [4.015, 6.466, 10.36], [3.061, 0.614, 10.702], [7.079, 5.138, 6.035], [8.922, 9.867, 11.891], [1.261, 4.443, 6.342], [2.372, 4.206, 10.118], [0.442, 7.311, 6.283], [5.074, 6.349, 18.344], [1.574, 8.473, 6.549], [0.241, 3.421, 5.541], [9.214, 2.897, 5.858], [8.734, 5.844, 12.319], [8.537, 1.519, 5.198], [8.112, 7.9, 5.865], [5.745, 7.101, 8.623], [7.882, 7.853, 7.486], [10.353, 6.924, 7.734], [0.198, 2.807, 9.901], [2.35, 3.38, 17.623], [0.04, 7.696, 9.194], [9.667, 10.356, 10.509], [7.465, 5.394, 11.312], [10.4, 6.556, 10.331], [7.291, 6.694, 8.475], [4.309, 4.074, 6.771], [6.052, 5.835, 11.941], [9.493, 9.066, 13.168], [3.362, 9.729, 8.28], [4.557, 2.524, 7.083], [8.149, 4.062, 5.473], [8.451, 0.153, 7.347], [8.473, 1.536, 8.215], [9.648, 8.996, 9.577], [3.321, 0.694, 9.115], [7.405, 5.312, 7.627], [1.523, 8.299, 9.243], [3.285, 7.091, 7.847], [7.002, 2.208, 8.285], [9.685, 7.836, 5.43], [3.014, 6.073, 16.345], [10.289, 6.31, 11.918], [7.795, 6.322, 9.969], [0.939, 2.506, 15.256], [3.483, 4.876, 12.334], [9.135, 9.611, 15.528], [1.906, 1.023, 11.805], [8.84, 0.975, 9.698], [0.576, 0.381, 11.077], [4.376, 4.826, 8.206], [2.127, 4.186, 11.721], [7.506, 3.813, 11.182], [1.766, 5.273, 15.645], [1.463, 3.273, 9.11], [0.984, 4.418, 7.962], [2.363, 1.938, 8.577], [4.338, 7.312, 12.98], [9.368, 2.627, 7.455], [10.352, 9.78, 14.37], [7.318, 6.586, 5.3], [1.026, 5.926, 5.705], [5.529, 4.662, 5.845], [1.315, 9.882, 19.607], [3.777, 6.352, 21.979], [6.264, 1.106, 23.738], [3.777, 9.852, 21.981], [6.576, 2.806, 19.642], [6.306, 6.353, 21.781], [1.059, 6.348, 21.802], [5.18, 4.521, 20.171], [6.263, 4.604, 23.736], [3.464, 1.099, 23.799], [5.156, 1.085, 20.047], [8.704, 8.1, 23.802], [1.018, 4.599, 23.758], [6.264, 8.109, 23.731], [9.033, 2.846, 21.987], [5.028, 2.889, 18.104], [6.571, 9.78, 19.697], [3.917, 8.134, 18.287], [7.706, 8.04, 19.964], [10.359, 4.528, 20.101], [7.912, 6.317, 18.095], [6.306, 9.86, 21.777], [2.316, 6.35, 23.382], [6.196, 2.957, 15.079], [1.263, 6.359, 19.696], [9.035, 4.643, 18.444], [10.151, 1.097, 22.282], [9.03, 0.982, 18.274], [7.557, 9.851, 23.366], [10.445, 9.878, 18.238], [1.06, 9.851, 21.801], [3.568, 7.555, 16.189], [2.434, 4.571, 19.955], [2.315, 2.848, 23.382], [7.642, 4.583, 19.932], [10.148, 4.597, 22.284], [9.687, 4.466, 16.296], [7.556, 6.35, 23.369], [2.315, 9.85, 23.382], [9.033, 9.848, 21.985], [4.204, 4.874, 16.381], [10.42, 1.19, 20.069], [6.308, 2.849, 21.779], [1.226, 2.867, 19.681], [2.596, 6.16, 17.966], [5.207, 9.768, 18.124], [7.556, 2.847, 23.368], [3.464, 8.1, 23.798], [4.895, 4.602, 22.262], [3.953, 4.618, 18.601], [6.571, 6.375, 19.695], [1.061, 2.844, 21.8], [3.779, 2.851, 21.983], [9.157, 8.053, 18.41], [4.018, 0.914, 18.312], [10.341, 7.729, 12.728], [4.894, 8.104, 22.26], [4.896, 1.102, 22.262], [7.928, 9.76, 18.22], [1.02, 8.101, 23.759], [8.702, 4.597, 23.8], [0.0, 2.868, 17.998], [10.149, 8.1, 22.284], [10.424, 6.293, 18.249], [10.464, 8.094, 20.13], [7.668, 1.084, 19.865], [1.02, 1.101, 23.759], [8.706, 1.096, 23.8], [4.056, 1.348, 16.28], [9.034, 6.349, 21.99], [3.463, 4.601, 23.797], [2.688, 9.857, 17.951], [9.093, 4.133, 9.441], [3.582, 3.148, 14.394], [8.915, 0.537, 16.22], [1.882, 2.638, 12.135], [8.794, 5.152, 14.476], [9.288, 8.292, 16.407], [2.463, 1.251, 19.601], [2.45, 8.064, 19.702], [5.144, 8.148, 20.106], [7.962, 2.854, 18.103], [4.571, 3.02, 15.729], [6.202, 8.143, 13.702], [6.997, 3.199, 13.146], [2.247, 0.307, 13.185], [0.874, 3.73, 16.394], [3.234, 9.031, 13.085], [2.029, 0.03, 15.447]]}, "structure_after_r2SCAN": {"cell_angstrom": [10.5, 10.5, 29.0], "elements": "Si Si Si O O Si O Si O O O O O Si O Si O Si O O O Si O O Si O O O O O Si Si Si O Si Si O Si O O O O Si O Si O O O O O Si Si O O O Si Si O O O Si O O Si O O O O O O O O Hf O O O Hf O O O O O O O O O O O Hf Hf O O O O Hf O Hf Hf Hf Hf Hf O O O O Hf O Hf O Hf Hf O O O O Hf O O Hf O Hf Hf Hf O O Hf Hf O Hf Hf O O O O Hf O O O O O O O O O Ag O O O Ag O O O O O Mo Ag Ag O Mo Ag Ag", "tags": "10000010011110101010001000001111110011000001101000111111111011110110100012221221221222211111122111212121121212221121112221122111221221211122122111111111111111111", "positions_angstrom": [[4.403, 6.018, 11.892], [4.351, 6.326, 8.781], [2.448, 8.462, 7.933], [2.838, 4.144, 6.092], [7.627, 9.33, 5.235], [5.653, 1.527, 7.682], [4.926, 0.917, 8.959], [7.677, 0.293, 5.929], [6.146, 0.677, 6.363], [0.92, 5.069, 12.236], [8.035, 8.722, 13.982], [4.005, 6.396, 10.361], [3.134, 0.573, 10.719], [7.079, 5.138, 6.035], [9.056, 9.883, 11.918], [1.261, 4.443, 6.342], [2.383, 4.128, 10.094], [0.442, 7.311, 6.283], [4.647, 5.743, 18.198], [1.574, 8.473, 6.549], [0.241, 3.421, 5.541], [9.214, 2.897, 5.858], [8.758, 5.598, 12.232], [8.537, 1.519, 5.198], [8.112, 7.9, 5.865], [5.745, 7.101, 8.623], [7.882, 7.853, 7.486], [10.353, 6.924, 7.734], [0.13, 2.841, 9.877], [1.951, 2.729, 17.433], [0.049, 7.647, 9.2], [9.68, 10.306, 10.458], [7.408, 5.314, 11.267], [10.428, 6.44, 10.267], [7.291, 6.694, 8.475], [4.309, 4.074, 6.771], [6.051, 5.848, 11.97], [9.458, 8.892, 13.111], [3.362, 9.729, 8.28], [4.557, 2.524, 7.083], [8.149, 4.062, 5.473], [8.451, 0.153, 7.347], [8.473, 1.536, 8.215], [9.603, 8.903, 9.595], [3.326, 0.682, 9.121], [7.405, 5.312, 7.627], [1.516, 8.29, 9.24], [3.285, 7.091, 7.847], [7.002, 2.208, 8.285], [9.685, 7.836, 5.43], [2.597, 5.466, 16.191], [10.287, 6.15, 11.844], [7.776, 6.308, 9.974], [0.514, 1.886, 15.1], [3.548, 4.68, 12.304], [8.855, 9.135, 15.458], [1.875, 0.913, 11.724], [8.814, 0.926, 9.687], [0.645, 0.334, 10.805], [4.376, 4.826, 8.206], [2.146, 4.062, 11.691], [7.277, 3.754, 11.044], [1.367, 4.657, 15.475], [1.423, 3.244, 9.1], [0.984, 4.418, 7.962], [2.323, 1.894, 8.594], [4.169, 7.164, 12.979], [9.368, 2.627, 7.455], [10.218, 9.374, 14.482], [7.318, 6.586, 5.3], [1.026, 5.926, 5.705], [5.529, 4.662, 5.845], [0.908, 9.276, 19.442], [3.358, 5.74, 21.815], [5.845, 0.493, 23.574], [3.358, 9.239, 21.817], [6.163, 2.213, 19.487], [5.887, 5.74, 21.618], [0.64, 5.736, 21.639], [4.767, 3.911, 20.01], [5.844, 3.991, 23.572], [3.045, 0.486, 23.635], [4.733, 0.478, 19.87], [8.284, 7.487, 23.638], [0.599, 3.986, 23.595], [5.845, 7.496, 23.568], [8.614, 2.233, 21.823], [4.627, 2.302, 17.932], [6.15, 9.182, 19.536], [3.503, 7.535, 18.114], [7.289, 7.438, 19.806], [9.946, 3.93, 19.938], [7.491, 5.718, 17.935], [5.886, 9.247, 21.614], [1.896, 5.737, 23.218], [5.806, 2.493, 14.823], [0.838, 5.748, 19.526], [8.62, 4.044, 18.288], [9.732, 0.484, 22.118], [8.628, 0.406, 18.174], [7.137, 9.238, 23.202], [10.05, 9.275, 18.074], [0.641, 9.238, 21.637], [3.134, 6.955, 16.051], [2.02, 3.952, 19.793], [1.896, 2.235, 23.218], [7.234, 3.988, 19.779], [9.729, 3.984, 22.12], [9.294, 3.842, 16.145], [7.137, 5.737, 23.205], [1.896, 9.237, 23.219], [8.614, 9.235, 21.821], [3.803, 4.289, 16.247], [10.012, 0.574, 19.919], [5.889, 2.236, 21.615], [0.822, 2.259, 19.532], [2.162, 5.52, 17.802], [4.8, 9.159, 17.951], [7.137, 2.234, 23.204], [3.044, 7.487, 23.634], [4.476, 3.989, 22.099], [3.539, 4.01, 18.443], [6.154, 5.772, 19.533], [0.642, 2.231, 21.636], [3.36, 2.238, 21.819], [8.731, 7.454, 18.249], [3.619, 0.312, 18.129], [10.286, 7.581, 12.613], [4.475, 7.491, 22.096], [4.477, 0.489, 22.098], [7.529, 9.175, 18.091], [0.6, 7.488, 23.595], [8.283, 3.984, 23.636], [-0.404, 2.271, 17.857], [9.73, 7.487, 22.12], [10.006, 5.696, 18.077], [10.046, 7.488, 19.96], [7.247, 0.493, 19.739], [0.601, 0.488, 23.595], [8.287, 0.483, 23.637], [3.78, 0.74, 16.093], [8.614, 5.736, 21.826], [3.043, 3.988, 23.633], [2.29, 9.262, 17.789], [9.039, 4.167, 9.383], [3.161, 2.622, 14.311], [8.524, 0.033, 16.145], [1.834, 2.52, 12.062], [8.693, 4.63, 14.256], [8.859, 7.748, 16.238], [2.05, 0.654, 19.416], [2.03, 7.449, 19.518], [4.728, 7.547, 19.945], [7.546, 2.259, 17.962], [4.229, 2.451, 15.579], [6.018, 8.067, 13.609], [6.609, 2.977, 12.907], [2.001, 0.11, 13.089], [0.486, 3.112, 16.234], [3.058, 8.87, 13.001], [1.825, -0.559, 15.356]]}, "run_times": ["melt and quench of 2 cells with the learned potential PET-MAD, 64 runs (161 atoms): 1,907 to 6,423 s each on 4 vCPUs (AMD EPYC, Intel Xeon).", "r²SCAN relaxation, 124 runs (161 atoms): 119 to 1,151 s each on 16 vCPUs (AMD EPYC, Intel Xeon).", "HSE06 single point, 4 runs (161 atoms): 482 to 932 s each on 16 vCPUs (AMD EPYC, Intel Xeon)."]}